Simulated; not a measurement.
{"material": "amorphous Ge₃₅Sb₁₃Se₅₂", "family": "infrared chalcogenide glasses", "design": {"base": "Se", "second": "Ge", "second_percent": 35, "third": "Sb", "third_percent": 13, "fourth": null, "fourth_percent": 0}, "nominal_atomic_percent": {"Ge": 35.0, "Sb": 13.0, "Se": 52.0}, "method": "One cell of this glass, which learned potentials quenched from the melt and DFT then relaxed. One cell's values scatter about the glass's. The melts were cooled under a load, which was chosen to bring six trial glasses near their measured densities. So fast a quench leaves more disorder than a real glass has, and the composition may really crystallise or unmix. VASP then calculated the cells in r²SCAN+rVV10 at one k-point, without spin. A cell counts as relaxed if no force is over 0.15 eV/Å. A learned potential proposes how the ions follow a strain or a field, and directions in which it slides are pinned. That can leave one cell's modulus a fifth too high. The moduli are Voigt's averages, an upper bound. Neighbours are counted within 0.4 Å of the sum of their covalent radii but not across four-membered rings, and their means are over the atoms. The mean bond length averages each kind of bond's median. The formation energy is from the elements' crystals and molecules, whose runs had their own cutoff and k-meshes, with no correction. The electrons' responses are plain r²SCAN's. The spectrum is of independent electrons on a finer mesh, with the empty bands raised by HSE06's shift. Tauc's line is fitted where α is 100,000 to 400,000 per cm. The index is at 1550 nm, from that spectrum alone. The index leaves out the defects' absorption, below the Tauc gap or under 0.25 eV in r²SCAN. A nearly gapless cell's index can be a fifth from the others'.", "check_against_measurements": {"summary": "Against measurements on chalcogenide films and glasses, this method's mean error, and its root-mean-square error in a change, were: density 3% low and 4% (32 cases, and 1 with no value); Young's modulus 14% low and 20% (32 cases); index 7% high and 11% (18 cases); dielectric constant κ 4% high and 24% (8 cases, and 2 with no value); Tauc gap 22% low and 29% (27 cases). Over amorphous materials of all sorts, they were 1% high and 2% for 50 bond lengths, and 1% high and 13% for 53 coordination numbers. Between like materials the Tauc gap did no better than predicting no change. There were too few cases to judge dielectric constant κ. No formation energy or thermal conductivity was compared.", "properties": {"density": {"bar": "met", "least_change_taken_as_resolved": "10%"}, "Young's modulus": {"bar": "missed, with an error in a change of 20%, against a bar of 13% and 44% for predicting no change", "least_change_taken_as_resolved": "22%"}, "refractive index": {"bar": "missed, with an error in a change of 11%, against a bar of 3.5% and 22% for predicting no change", "least_change_taken_as_resolved": "13%"}, "mean bond length": {"bar": "missed, with an error in a change of 2.7% among films, against a bar of 2% and 22% for predicting no change", "least_change_taken_as_resolved": "4%"}, "mean coordination number": {"bar": "missed, with an error in a change of 13% (15% among films), against a bar of 10% and 69% for predicting no change", "least_change_taken_as_resolved": "17%"}}, "failed": {"Tauc gap, between like materials": "an error in a change of 29%, against a bar of 9% and 24% for predicting no change"}}, "atoms_in_the_cell": {"Ge": 36, "Sb": 14, "Se": 54}, "density_g_per_cm3": 4.922, "youngs_modulus_gpa": 24.358, "mean_coordination": 2.846, "mean_bond_length_angstrom": 2.57, "formation_energy_ev_per_atom": -0.13, "bulk_modulus_gpa": 19.624, "shear_modulus_gpa": 9.418, "failures": [], "structure_from_the_learned_potential": {"cubic_cell_side_angstrom": 14.135, "positions_angstrom": {"Ge": [[5.621, 0.302, 3.895], [9.323, 6.102, 0.743], [12.432, 13.453, 3.778], [10.976, 7.652, 13.72], [4.544, 4.533, 11.289], [7.349, 2.823, 2.522], [7.294, 7.856, 2.953], [11.239, 5.05, 8.878], [6.552, 13.343, 11.869], [9.476, 7.595, 10.625], [13.297, 5.822, 2.36], [5.827, 13.538, 9.386], [3.851, 2.404, 7.256], [4.443, 1.935, 0.482], [10.936, 9.106, 3.466], [1.445, 7.848, 3.291], [0.356, 11.52, 8.811], [9.18, 1.438, 13.557], [2.357, 11.447, 2.683], [3.565, 10.744, 11.388], [6.883, 5.69, 0.157], [3.474, 9.821, 13.716], [5.31, 10.834, 1.007], [0.798, 6.176, 6.376], [5.78, 3.563, 13.251], [2.453, 13.309, 6.638], [4.324, 6.837, 12.187], [7.626, 10.707, 9.433], [1.194, 3.148, 3.156], [9.734, 13.71, 10.236], [3.79, 5.05, 4.438], [10.75, 3.75, 5.932], [12.498, 3.781, 0.549], [12.882, 1.476, 11.872], [12.362, 11.704, 11.763], [10.993, 11.417, 0.802]], "Sb": [[0.902, 5.455, 12.65], [8.891, 7.565, 7.11], [12.852, 13.858, 7.106], [4.79, 6.072, 8.05], [2.429, 0.635, 10.184], [9.292, 14.033, 5.16], [1.296, 6.865, 10.074], [5.539, 13.558, 0.229], [2.685, 4.461, 9.27], [2.662, 10.18, 6.071], [11.522, 4.544, 11.54], [7.731, 9.619, 0.965], [7.221, 10.742, 5.693], [1.359, 13.818, 0.096]], "Se": [[5.836, 6.111, 2.292], [10.607, 0.614, 3.064], [0.036, 10.303, 10.913], [6.481, 7.647, 12.905], [2.826, 12.391, 9.012], [2.982, 7.461, 5.276], [9.25, 10.913, 2.799], [8.933, 13.07, 12.405], [6.352, 4.938, 9.793], [8.082, 0.097, 8.623], [10.632, 1.358, 6.867], [12.834, 3.478, 3.115], [4.829, 1.694, 9.616], [13.073, 12.167, 1.944], [12.823, 4.238, 7.347], [4.498, 10.582, 3.248], [12.797, 6.9, 12.141], [9.087, 5.532, 11.692], [10.903, 1.729, 10.517], [13.999, 13.623, 11.367], [2.919, 7.466, 14.002], [7.489, 8.126, 9.396], [7.782, 0.56, 1.397], [1.487, 10.615, 0.634], [2.555, 13.779, 2.515], [11.141, 7.55, 8.83], [12.116, 9.091, 1.134], [4.74, 0.146, 6.302], [9.212, 4.383, 7.907], [12.543, 1.346, 0.07], [6.532, 8.236, 5.206], [3.617, 8.157, 10.318], [6.149, 10.8, 11.622], [1.446, 1.219, 7.754], [11.698, 12.041, 5.556], [1.744, 3.981, 5.541], [10.044, 9.282, 12.166], [9.501, 10.057, 6.746], [13.472, 7.113, 4.544], [7.46, 1.85, 4.889], [14.129, 0.496, 4.912], [1.624, 5.434, 2.138], [9.548, 6.926, 3.189], [5.562, 4.443, 6.137], [3.384, 13.147, 12.619], [2.164, 2.251, 14.039], [10.029, 3.848, 0.927], [7.376, 2.301, 12.053], [5.763, 10.576, 7.802], [0.828, 10.675, 4.316], [0.089, 3.319, 11.016], [0.951, 9.377, 7.749], [4.751, 2.51, 2.855], [11.19, 12.017, 9.533]]}}, "structure_relaxed_by_dft": {"cubic_cell_side_angstrom": 14.254, "positions_angstrom": {"Ge": [[5.622, 0.351, 4.041], [9.324, 6.225, 0.693], [12.533, 13.538, 3.911], [11.26, 7.518, 13.776], [4.574, 4.692, 11.257], [7.396, 3.015, 2.74], [7.318, 7.912, 3.008], [11.299, 5.031, 8.838], [6.614, 13.393, 12.088], [9.606, 7.664, 10.701], [13.244, 5.92, 2.421], [5.853, 13.683, 9.644], [3.937, 2.443, 7.443], [4.442, 1.997, 0.495], [10.978, 9.088, 3.489], [1.378, 7.923, 3.303], [0.401, 11.648, 8.807], [9.185, 1.79, 13.694], [2.427, 11.477, 2.711], [3.674, 10.765, 11.597], [6.854, 5.744, 0.218], [3.657, 9.745, 13.928], [5.418, 10.87, 1.073], [0.871, 6.144, 6.392], [5.63, 3.751, 13.364], [2.429, 13.49, 6.769], [4.545, 6.994, 12.115], [7.746, 10.839, 9.502], [1.151, 3.193, 3.075], [9.804, 13.857, 10.386], [3.888, 4.878, 4.35], [10.662, 3.672, 5.923], [12.498, 3.835, 0.497], [13.017, 1.431, 11.941], [12.419, 11.793, 11.856], [11.103, 11.555, 0.95]], "Sb": [[0.928, 5.368, 12.57], [8.906, 7.651, 7.18], [12.98, 14.017, 7.274], [4.897, 6.124, 7.987], [2.395, 0.641, 10.297], [9.332, 14.085, 5.244], [1.547, 7.14, 10.21], [5.53, 13.632, 0.35], [2.686, 4.681, 9.246], [2.8, 9.996, 6.122], [11.644, 4.555, 11.5], [7.831, 9.665, 1.061], [7.307, 10.862, 5.742], [1.406, 13.978, 0.162]], "Se": [[5.699, 6.35, 2.281], [10.631, 0.436, 3.098], [14.123, 10.371, 10.817], [6.654, 7.687, 12.972], [2.862, 12.511, 9.143], [2.987, 7.458, 5.255], [9.29, 10.962, 2.9], [9.015, 13.275, 12.562], [6.403, 4.9, 9.723], [8.103, 0.053, 8.804], [10.666, 1.292, 6.943], [12.885, 3.509, 3.056], [4.806, 1.72, 9.842], [13.239, 12.242, 2.103], [12.815, 4.261, 7.206], [4.547, 10.634, 3.342], [13.148, 6.76, 11.67], [9.233, 5.575, 11.721], [11.12, 1.664, 10.454], [14.143, 13.668, 11.517], [3.057, 7.352, 13.933], [7.598, 8.202, 9.486], [7.824, 0.96, 1.409], [1.604, 10.579, 0.663], [2.593, 13.834, 2.553], [11.196, 7.556, 8.818], [12.108, 9.177, 1.174], [4.771, 0.191, 6.45], [9.232, 4.377, 7.951], [12.597, 1.394, 0.012], [6.549, 8.383, 5.265], [3.987, 8.441, 10.274], [6.269, 10.888, 11.716], [1.427, 1.314, 7.902], [11.882, 12.147, 5.741], [1.755, 3.936, 5.481], [10.244, 9.257, 12.279], [9.568, 10.141, 6.84], [13.573, 7.148, 4.643], [7.528, 1.8, 5.027], [14.152, 0.603, 5.017], [1.466, 5.541, 2.077], [9.546, 6.917, 3.236], [5.572, 4.357, 6.141], [3.458, 13.274, 12.856], [2.086, 2.293, 14.237], [10.032, 3.936, 1.016], [7.333, 2.56, 12.21], [5.851, 10.827, 7.878], [0.957, 10.727, 4.434], [0.092, 3.217, 10.955], [0.981, 9.424, 7.825], [4.765, 2.588, 2.993], [11.256, 12.159, 9.643]]}}, "run_times": ["melt and quench on a learned NEP in LAMMPS, and an anneal on PET-MAD-S 1.6, 6 runs (96 to 104 atoms): 746 to 789 s each on 4 vCPUs (Intel Xeon).", "r²SCAN+rVV10 relaxation in VASP, 6 runs (96 to 104 atoms): 396 to 1,224 s each on 16 vCPUs (AMD EPYC, Intel Xeon).", "r²SCAN response to a field in VASP, 4 runs (96 to 104 atoms): 1,683 to 3,774 s each on 16 vCPUs (AMD EPYC, Intel Xeon).", "r²SCAN+rVV10 force constants in VASP, 4 runs (96 to 104 atoms): 592 to 822 s each on 16 vCPUs (AMD EPYC, Intel Xeon).", "r²SCAN+rVV10 elastic constants in VASP, 6 runs (96 to 104 atoms): 648 to 1,102 s each on 16 vCPUs (AMD EPYC, Intel Xeon).", "HSE06 levels in VASP, 4 runs (96 to 104 atoms): 113 to 260 s each on 16 vCPUs (AMD EPYC, Intel Xeon).", "r²SCAN optical spectrum in VASP, 4 runs (96 to 104 atoms): 473 to 712 s each on 16 vCPUs (AMD EPYC, Intel Xeon)."]}